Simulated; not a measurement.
{"material": "amorphous SiO₂/largely crystalline HfO₂ with an oxide layer of 50% Ba and 50% Nd", "family": "dipole layers between amorphous silica and largely crystalline hafnia", "design": {"dopant": "Ba", "codopant": "Nd", "share": 50}, "added_cations_1e14_per_cm2": {"Ba": 3.63, "Nd": 3.63}, "method": "Learned potentials made this structure. NEP89 quenched the two films, and PET-MAD relaxed them, and then, with every mass set to 25 u, melted the middle of the stack at 5000 K, held it at 3200 K for 4.5 ps, cooled it to 1400 K in 9 ps and then to 100 K, and relaxed it. r²SCAN in our DFT code at 500 eV (PAW, Γ point, dipole correction) then relaxed it for up to 12 steps, towards 0.12 eV/Å. Atoms tagged 0 stayed where the potentials put them, and those tagged 2 moved as one body. The undoped stacks' and crystalline oxides' values were calculated beforehand in our DFT code, with the same PAW files. A threshold shift is the vacuum step of a blank, which is the same stack with a layer of HfO₂, less this stack's. The learned potential is poor for open 4f shells, so it melted La in place of Nd, and only the DFT relaxation tells the two apart. There Nd is trivalent, with its 4f electrons held in the core, so their levels are left out of the gap.", "check_against_measurements": "This method missed its check: for six elements, differences between mean shifts were 0.32 V off, where 0.25 was allowed and predicting no change gives 0.44. That supports a large change's direction, and not its size. The other quantities are unchecked. No measured shift was compared for Ba. No measured shift was compared for Nd.", "limits": "There is no silicon channel, gate metal or fixed charge, and the layer was put at the interface by hand. The potentials have no explicit long-range electrostatics. PET-MAD's energies favour large dipoles more than r²SCAN's do, so it probably exaggerates differences between layers. The slab's free faces can set its gap. The melt's height is fixed by an assumed volume for each oxide, which the added thickness mostly repeats.", "note": "This is one small glass. Its step scatters from glass to glass by 0.6 to 1.2 V, depending on the layer, so only the mean of many is a prediction. A state's shares are as our DFT code divides it among the atoms, and another division would give other shares.", "caution": "Some of these results are doubtful; see the notes after them.", "zero_of_the_shifts": "The blank only adds HfO₂ to HfO₂, which should shift nothing, yet its vacuum step lies 0.26 ± 0.05 V from that of the stack with no layer, for an unknown cause. So the zero of these shifts is unsure by about that much, and those from the blank were mostly more negative than the measured ones.", "threshold_shift_of_all_cells_V": {"mean": -1.04, "standard_error": 0.076, "cells": 128, "mean_from_the_stack_with_no_layer": -0.775}, "r2SCAN": {"vacuum_step_hafnia_less_silica_eV": -0.935, "slab_gap_eV": 4.327, "highest_filled_state_shares": {"Si": 0.02, "O": 0.94, "Hf": 0.01, "Nd": 0.02, "Ba": 0.0}, "lowest_empty_state_shares": {"Si": 0.0, "O": 0.4, "Hf": 0.6, "Nd": 0.0, "Ba": 0.0}, "threshold_shift_V": -0.843, "largest_force_left_eV_per_angstrom": 0.093, "dopants": {"Ba": {"effective_coordination_number": 5.24, "oxygen_bond_angstrom": 2.741, "share_of_its_oxygens_on_Si": 0.63, "share_of_its_oxygens_on_Hf": 0.37}, "Nd": {"effective_coordination_number": 5.61, "oxygen_bond_angstrom": 2.377, "share_of_its_oxygens_on_Si": 0.47, "share_of_its_oxygens_on_Hf": 0.58}}, "Si_O_Si_bridges": 42, "oxygens_on_one_Si": 12, "O_O_bonds": 0}, "structure_from_the_learned_potentials": {"cell_angstrom": [10.5, 10.5, 29.0], "elements": "Si O O Si O O O O O O O O O O Si O O O O Si O Si O Si O O O Si O O Si O Si Si O O O O O Si O O Si Si Si Si Si O O O O O O Si Si O O O Si Si Si Si O O O O O O Si Si O O O O O Hf O O Hf Hf O O O Hf Hf O Hf O Hf O O Hf O O O O O O O O O O Hf Hf O Hf O Hf Hf Hf O O Hf O O O O O O O O Hf O O O O O O Hf O O Hf O Hf Hf O Hf O Hf Hf Hf O O O O O Nd Ba O O Nd O O Ba Nd O O Nd Ba O Ba O", "tags": "011000001100101101111111010100100110011011101011111001101100001100000110122221121212221222111222221221211121111121112211121121211222111122212122111111111111111111", "positions_angstrom": [[5.218, 5.362, 7.782], [2.648, 0.322, 10.28], [8.948, 3.944, 9.4], [4.324, 3.213, 5.894], [1.137, 1.319, 5.709], [6.629, 0.207, 5.912], [0.399, 10.289, 7.864], [4.559, 6.758, 7.223], [3.49, 8.493, 11.013], [6.928, 4.306, 10.883], [2.836, 3.386, 5.252], [2.194, 7.564, 6.439], [1.128, 8.691, 9.706], [7.838, 1.337, 8.029], [1.412, 3.172, 9.1], [9.724, 6.274, 10.13], [4.456, 1.588, 6.022], [9.079, 8.956, 9.584], [7.088, 7.1, 10.132], [8.852, 1.165, 16.634], [5.211, 5.444, 9.379], [6.535, 0.658, 8.936], [10.276, 4.176, 11.664], [9.965, 5.867, 11.765], [0.028, 6.51, 5.291], [0.204, 2.244, 9.704], [10.154, 7.907, 7.444], [2.658, 9.248, 9.824], [5.563, 3.87, 5.017], [4.366, 4.037, 7.316], [2.324, 1.584, 11.302], [4.326, 9.26, 6.071], [7.028, 4.199, 5.719], [9.875, 5.181, 8.922], [4.552, 8.111, 13.406], [3.38, 8.829, 8.435], [7.637, 2.713, 5.928], [6.175, 1.894, 9.931], [6.168, 2.345, 12.52], [1.472, 2.885, 5.988], [5.44, 6.054, 11.957], [4.826, 1.22, 14.498], [4.909, 1.374, 12.91], [0.607, 7.782, 6.121], [3.946, 9.234, 12.427], [0.201, 0.11, 6.242], [7.713, 8.615, 10.422], [0.753, 6.613, 12.358], [1.003, 1.493, 12.18], [8.516, 0.594, 15.168], [5.056, 10.417, 12.188], [1.792, 2.91, 7.58], [9.182, 0.542, 5.931], [6.236, 5.77, 10.614], [9.636, 3.087, 10.607], [9.522, 5.233, 7.34], [6.802, 9.82, 9.796], [2.525, 2.919, 10.253], [10.381, 8.952, 8.676], [7.81, 1.194, 6.427], [5.103, 0.162, 6.464], [3.623, 8.076, 7.01], [0.965, 4.745, 9.105], [8.463, 2.213, 11.319], [5.194, 0.178, 8.071], [0.514, 9.245, 5.407], [6.644, 5.122, 7.014], [0.252, 3.848, 5.515], [9.777, 5.136, 5.753], [6.895, 2.719, 11.122], [0.132, 10.124, 20.154], [8.309, 4.967, 5.032], [1.6, 2.177, 18.996], [5.404, 8.441, 22.158], [5.405, 5.722, 21.974], [1.907, 6.977, 23.555], [1.906, 5.723, 21.974], [2.663, 5.483, 14.446], [8.926, 6.023, 19.654], [5.402, 1.721, 23.547], [7.249, 9.644, 20.358], [3.652, 0.428, 23.912], [3.649, 9.693, 20.4], [7.153, 9.559, 22.444], [0.154, 4.314, 22.461], [1.901, 3.196, 22.165], [2.25, 5.026, 16.285], [7.15, 2.869, 23.981], [8.901, 1.722, 23.549], [8.904, 3.2, 22.168], [7.565, 2.172, 16.952], [3.488, 3.225, 18.675], [8.805, 4.575, 18.208], [7.153, 8.123, 23.977], [1.897, 0.473, 21.96], [8.908, 5.728, 21.98], [8.9, 0.474, 21.96], [1.906, 8.444, 22.157], [0.103, 4.593, 20.234], [0.151, 2.868, 23.983], [5.402, 0.471, 21.959], [1.929, 4.708, 18.415], [3.654, 4.311, 22.454], [2.063, 0.359, 19.774], [3.62, 4.479, 20.339], [5.301, 5.813, 19.665], [3.655, 8.125, 23.976], [1.812, 6.006, 19.951], [7.314, 3.228, 18.757], [0.12, 3.466, 18.267], [7.221, 4.499, 20.361], [3.545, 7.011, 19.621], [5.404, 6.975, 23.556], [2.238, 7.033, 16.894], [0.224, 7.137, 19.632], [3.211, 3.279, 16.69], [7.15, 0.427, 23.916], [3.657, 5.68, 23.928], [8.905, 7.13, 17.777], [7.022, 6.793, 19.365], [4.012, 1.412, 19.242], [3.655, 9.56, 22.44], [5.097, 6.691, 17.647], [7.218, 5.749, 15.524], [7.155, 5.68, 23.934], [2.148, 9.632, 18.218], [8.905, 8.446, 22.166], [9.228, 2.308, 19.308], [8.757, 0.449, 19.832], [5.404, 3.196, 22.162], [0.162, 5.681, 23.937], [1.9, 1.721, 23.548], [6.834, 1.517, 19.63], [5.449, 0.05, 19.85], [7.044, 6.971, 17.03], [3.842, 9.21, 16.007], [0.156, 9.562, 22.442], [0.149, 0.427, 23.917], [8.907, 6.978, 23.562], [3.73, 8.289, 17.762], [7.153, 4.314, 22.459], [5.39, 9.513, 18.157], [3.652, 2.869, 23.977], [0.159, 8.124, 23.976], [8.674, 5.95, 12.737], [2.601, 9.798, 13.138], [6.785, 7.207, 13.559], [9.958, 10.13, 13.047], [3.55, 2.05, 12.32], [0.635, 9.211, 15.347], [0.078, 8.624, 17.496], [10.251, 1.983, 16.751], [7.926, 8.766, 12.002], [2.93, 5.252, 11.844], [6.021, 10.453, 16.021], [5.422, 4.072, 18.489], [6.937, 8.43, 15.721], [2.313, 7.848, 14.51], [8.88, 4.038, 14.768], [8.824, 10.454, 17.791], [2.268, 0.978, 15.322], [0.398, 4.462, 16.352]]}, "structure_after_r2SCAN": {"cell_angstrom": [10.5, 10.5, 29.0], "elements": "Si O O Si O O O O O O O O O O Si O O O O Si O Si O Si O O O Si O O Si O Si Si O O O O O Si O O Si Si Si Si Si O O O O O O Si Si O O O Si Si Si Si O O O O O O Si Si O O O O O Hf O O Hf Hf O O O Hf Hf O Hf O Hf O O Hf O O O O O O O O O O Hf Hf O Hf O Hf Hf Hf O O Hf O O O O O O O O Hf O O O O O O Hf O O Hf O Hf Hf O Hf O Hf Hf Hf O O O O O Nd Ba O O Nd O O Ba Nd O O Nd Ba O Ba O", "tags": "011000001100101101111111010100100110011011101011111001101100001100000110122221121212221222111222221221211121111121112211121121211222111122212122111111111111111111", "positions_angstrom": [[5.218, 5.362, 7.782], [2.641, 0.31, 10.254], [8.971, 3.93, 9.385], [4.324, 3.213, 5.894], [1.137, 1.319, 5.709], [6.629, 0.207, 5.912], [0.399, 10.289, 7.864], [4.559, 6.758, 7.223], [3.542, 8.467, 10.953], [6.949, 4.301, 10.812], [2.836, 3.386, 5.252], [2.194, 7.564, 6.439], [1.128, 8.684, 9.704], [7.838, 1.337, 8.029], [1.403, 3.155, 9.092], [9.735, 6.28, 10.094], [4.456, 1.588, 6.022], [9.09, 8.949, 9.599], [7.084, 7.067, 10.028], [8.796, 0.915, 16.286], [5.174, 5.42, 9.372], [6.537, 0.649, 8.926], [10.316, 4.179, 11.631], [10.009, 5.876, 11.722], [0.028, 6.51, 5.291], [0.194, 2.224, 9.679], [10.154, 7.907, 7.444], [2.663, 9.238, 9.818], [5.563, 3.87, 5.017], [4.366, 4.037, 7.316], [2.316, 1.566, 11.279], [4.326, 9.26, 6.071], [7.028, 4.199, 5.719], [9.887, 5.171, 8.913], [4.676, 8.161, 13.329], [3.38, 8.829, 8.435], [7.637, 2.713, 5.928], [6.178, 1.881, 9.919], [6.155, 2.39, 12.486], [1.472, 2.885, 5.988], [5.449, 6.024, 11.904], [4.817, 1.16, 14.411], [4.912, 1.382, 12.84], [0.607, 7.782, 6.121], [4.021, 9.236, 12.343], [0.201, 0.11, 6.242], [7.69, 8.577, 10.372], [0.787, 6.656, 12.277], [0.991, 1.477, 12.149], [8.41, 0.325, 14.846], [5.074, 10.46, 12.052], [1.792, 2.91, 7.58], [9.182, 0.542, 5.931], [6.242, 5.754, 10.564], [9.653, 3.08, 10.6], [9.522, 5.233, 7.34], [6.808, 9.793, 9.744], [2.526, 2.889, 10.221], [10.381, 8.952, 8.676], [7.81, 1.194, 6.427], [5.103, 0.162, 6.464], [3.623, 8.076, 7.01], [0.978, 4.735, 9.096], [8.466, 2.227, 11.311], [5.194, 0.178, 8.071], [0.514, 9.245, 5.407], [6.644, 5.122, 7.014], [0.252, 3.848, 5.515], [9.777, 5.136, 5.753], [6.901, 2.723, 11.09], [0.141, 9.928, 19.804], [8.309, 4.967, 5.032], [1.606, 1.965, 18.546], [5.409, 8.229, 21.792], [5.41, 5.51, 21.607], [1.912, 6.764, 23.189], [1.912, 5.511, 21.607], [2.734, 5.499, 14.189], [8.936, 5.808, 19.299], [5.407, 1.509, 23.181], [7.255, 9.453, 19.995], [3.657, 0.216, 23.545], [3.663, 9.504, 20.013], [7.158, 9.346, 22.078], [0.16, 4.102, 22.095], [1.906, 2.984, 21.799], [2.263, 4.912, 15.97], [7.156, 2.656, 23.615], [8.906, 1.509, 23.183], [8.909, 2.987, 21.802], [7.453, 1.829, 16.668], [3.503, 3.046, 18.288], [8.796, 4.357, 17.814], [7.158, 7.91, 23.611], [1.902, 0.26, 21.594], [8.913, 5.515, 21.614], [8.906, 0.262, 21.594], [1.911, 8.231, 21.791], [0.101, 4.381, 19.856], [0.157, 2.655, 23.616], [5.407, 0.258, 21.593], [1.933, 4.514, 18.064], [3.659, 4.099, 22.088], [2.06, 0.19, 19.42], [3.621, 4.263, 19.978], [5.29, 5.61, 19.331], [3.661, 7.912, 23.61], [1.812, 5.806, 19.598], [7.316, 3.025, 18.411], [0.114, 3.27, 17.883], [7.246, 4.287, 20.004], [3.541, 6.822, 19.36], [5.41, 6.762, 23.19], [2.206, 6.909, 16.662], [0.231, 6.937, 19.32], [3.257, 3.176, 16.319], [7.156, 0.214, 23.55], [3.662, 5.467, 23.562], [8.92, 6.919, 17.479], [7.02, 6.586, 19.06], [4.019, 1.217, 18.822], [3.66, 9.347, 22.074], [5.06, 6.526, 17.374], [7.161, 5.593, 15.298], [7.16, 5.468, 23.568], [2.1, 9.464, 17.897], [8.91, 8.233, 21.8], [9.24, 2.101, 18.926], [8.768, 0.256, 19.482], [5.41, 2.983, 21.796], [0.167, 5.468, 23.571], [1.906, 1.509, 23.182], [6.863, 1.357, 19.372], [5.469, -0.097, 19.508], [7.03, 6.819, 16.79], [3.824, 9.078, 15.804], [0.161, 9.349, 22.076], [0.154, 0.214, 23.551], [8.912, 6.766, 23.196], [3.731, 8.159, 17.556], [7.159, 4.101, 22.093], [5.449, 9.331, 17.841], [3.657, 2.656, 23.611], [0.164, 7.912, 23.61], [8.709, 5.934, 12.665], [2.646, 9.761, 13.021], [6.815, 7.109, 13.448], [10.018, 9.891, 12.867], [3.537, 2.049, 12.285], [0.62, 9.037, 15.114], [0.091, 8.429, 17.229], [10.13, 1.841, 16.336], [7.855, 8.686, 11.954], [2.95, 5.255, 11.665], [6.011, 10.258, 15.743], [5.435, 3.878, 18.141], [6.971, 8.268, 15.483], [2.403, 7.81, 14.373], [8.812, 3.868, 14.52], [8.907, 10.22, 17.452], [2.223, 0.891, 15.126], [0.44, 4.262, 15.973]]}, "notes_on_the_results": {"known_limit": "Where our DFT code holds a lanthanide's 4f shell in the core, it uses pslibrary's PAW files with an added f projector. That projector was set by agreement with VASP, so a repeat in VASP isn't wholly independent. "}, "run_times": ["melt and quench of 2 cells with the learned potential PET-MAD, 64 runs (162 atoms): 2,136 to 4,537 s each on 4 vCPUs (AMD EPYC, Intel Xeon).", "r²SCAN relaxation in our DFT code, 128 runs (162 atoms): 134 to 1,223 s each on 16 vCPUs (AMD EPYC, Intel Xeon).", "HSE06 single point in our DFT code, 4 runs (162 atoms): 414 to 756 s each on 16 vCPUs (AMD EPYC, Intel Xeon)."]}